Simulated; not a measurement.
{"formula": "CaPd3Ga5", "space_group": "Cmcm", "property": "relaxed structure and formation energy", "method": {"name": "r²SCAN", "program": "dft", "known_error": "On alloys and other crystals with few anions or none in our tests, it missed measured formation enthalpies by 0.05 eV per atom and volumes by 1.5% on average. Its competing phases and elements may have used any of our builds. Put on one zero, their energies agreed within 0.13 meV per atom in nine of ten, but about one magnetic run in fifty ended in another state."}, "notes": ["The hull is built from a list of measured and predicted phases of these elements, in the same method. Most of those were relaxed by a learned potential and then loosely by DFT, which in a few left the potential's cell as it was.", "In our tests the cohesive energies of 22 transition metals missed by 0.4 eV per atom on average, and a compound carries its elements' errors in proportion.", "The states at the Fermi level are averaged over about 0.1 eV.", "A label such as Pd1 counts that element's sites, in the structure's order.", "The formation energy is relative to fcc Ca, fcc Pd (ferromagnetic in r²SCAN, unlike the real metal; the moments lower that metal by about 10 meV per Pd atom) and α-Ga.", "Our list of phases has no other structure of this formula, so none was compared."], "structure": {"cell": {"a": 4.014, "b": 12.858, "c": 12.742}, "sites": [["Ca", "4c", 0, 0.1483, 0.25], ["Pd", "4c", 0, 0.8484, 0.25], ["Pd", "8f", 0, 0.3958, 0.5516], ["Ga", "4a", 0, 0, 0], ["Ga", "8f", 0, 0.2037, 0.5578], ["Ga", "8f", 0, 0.4302, 0.1511]], "relaxed_in": "r²SCAN", "before_relaxation": {"source": "a guess, made by putting other elements into a known structure and scaling its cell", "space_group": "Cmcm", "cell": {"a": 4.141, "b": 12.963, "c": 12.818}, "sites": [["Ca", "4c", 0, 0.159, 0.25], ["Pd", "4c", 0, 0.8722, 0.25], ["Pd", "8f", 0, 0.3924, 0.5416], ["Ga", "4a", 0, 0, 0], ["Ga", "8f", 0, 0.2013, 0.56], ["Ga", "8f", 0, 0.4366, 0.1487]]}}, "values": {"formation_energy_eV_per_atom": -0.547, "energy_above_hull_meV_per_atom": 108, "cohesive_energy_eV_per_atom": 3.72, "band_gap_eV": 0.0, "states_at_fermi_level_per_eV_per_atom": 0.29, "unenhanced_sommerfeld_coefficient_mJ_per_K2_per_mol_of_atoms": 0.68, "density_g_per_cm3": 7.15, "volume_Å3_per_atom": 18.27, "magnetic_order": "none", "dimensions_of_bonding": 3, "is_polar": false, "nearest_neighbours_Å": {"Pd–Ga": 2.47, "Ga–Ga": 2.52, "Ca–Pd": 3.26}, "neighbours": {"Ca": "6 Pd (2 at 3.26 and 4 at 3.28 Å) and 10 Ga (4 at 3.67, 4 at 3.69 and 2 at 3.71 Å)", "Pd1": "6 Ga (2 at 2.54 and 4 at 2.59 Å) and 2 Ca at 3.26 Å", "Pd2": "7 Ga at 2.47 to 2.76 Å, 1 Pd at 2.98 Å and 2 Ca at 3.28 Å", "Ga1": "4 Pd at 2.50 Å, 6 Ga (2 at 2.72 and 4 at 2.92 Å) and 2 Ca at 3.71 Å", "Ga2": "4 Pd (1 at 2.47, 1 at 2.54 and 2 at 2.76 Å), 5 Ga (1 at 2.72, 2 at 2.76 and 2 at 2.90 Å) and 2 Ca at 3.69 Å", "Ga3": "5 Ga (1 at 2.52, 2 at 2.90 and 2 at 2.92 Å), 4 Pd (1 at 2.57, 2 at 2.59 and 1 at 2.62 Å) and 2 Ca at 3.67 Å"}, "lowest_mixture_of_other_formulas": [{"formula": "CaPdGa3", "space_group": "Cmcm", "share_of_atoms": 0.556, "formation_energy_eV_per_atom": -0.653, "structure_is_by_analogy": true}, {"formula": "PdGa", "space_group": "P2_13", "share_of_atoms": 0.444, "formation_energy_eV_per_atom": -0.656, "structure_is_from": "the Materials Project"}], "energy_above_that_mixture_meV_per_atom": 108}, "notes_on_the_results": {"notes": ["DFT reaches this structure both by itself and after a learned potential has taken the relaxation's first steps. No distortion of lower symmetry was looked for, except any that an order of spins or orbitals brings, so the crystal may be unstable against one.", "No lower state came from starting with parallel spins."]}, "run_times": {"relaxation_and_ground_state": ["The learned potential PET-MAD, first guess at the structure, which DFT may not use (18 atoms): 12 s on 4 vCPUs (AMD EPYC).", "r²SCAN single point, 3 runs (18 atoms): from 28 s (24 k-points, spin-polarised) to 63 s (40 k-points, spin-polarised) on 4 vCPUs (Intel Xeon), summing to 2.0 min.", "r²SCAN single point, 3 runs (18 atoms): from 18 s (96 k-points, spin-polarised, light settings) to 28 s (288 k-points) on 16 vCPUs (Intel Xeon), summing to 67 s.", "r²SCAN relaxation, 3 runs (18 atoms): from 17 s (81 k-points, 5 steps) to 52 s (180 k-points, 6 steps) on 16 vCPUs (Intel Xeon), summing to 1.9 min.", "r²SCAN single point with band energies (18 atoms, 180 k-points, bands at 124 k-points): 57 s on 16 vCPUs (Intel Xeon).", "Together these used 73 vCPU-minutes."]}}